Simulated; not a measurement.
{"step": "Co(CH3NC(CH3)NCH2)* → Co* + CH3NC(CH3)NCH2*", "covered_by": "SiCl*, 8 in the cell, or 6.8 a nm²", "face": "CoSi(100)", "about": "Part of a network of reactions for the thermal atomic layer deposition of CoSi on itself. The slab was cut from the crystal at rev-vdW-DF2's lattice (a = 4.419 Å), and is 7.5 Å thick, with its lowest 50% of atoms held and Co and Si outermost. In rev-vdW-DF2 it had the lowest surface energy, by only 1 to 3%, of 29 endings of 6 low-index faces that aren't polar, each in its smallest cell, at chemical potentials midway between those of the film's equilibria with its two neighbouring solids. In rev-vdW-DF2's tests of this slab with Cl, CO and an adatom, a finer k-mesh than the energies' moved an energy of adsorption by up to 0.008 eV (0.5%), a wider cell (where the site was the same) by 0.005 eV (0.3%), and more held layers by 0.01 eV (0.7%), where the percentages are of those energies' mean size. The clean slab has no moment in rev-vdW-DF2, but r²SCAN+rVV10 has a magnetic state that is 20 meV an atom lower, which isn't used.", "method": "Plane-wave PAW DFT in our DFT code. rev-vdW-DF2 made the structures and vibrations, from starts that learned potentials proposed, and r²SCAN+rVV10, optB88-vdW and RPBE are single points on those structures. optB88-vdW is close kin to rev-vdW-DF2, so their agreement shows little. RPBE has no dispersion, so it binds large fragments too weakly, to the slab and to each other. A star marks what is adsorbed. Energies are electronic, with no zero-point energy unless they say so. PET-MAD ran with D3 dispersion. The slab is Co48Si48, with its lowest 48 atoms held, in a cell of 1.17 nm² by 25 Å, with a dipole correction. Its k-mesh is 2×2 shifted for structures and 3×3 for energies, which are extrapolated from a Gaussian smearing of 0.2 eV. Each energy had a search for lower electronic states. rev-vdW-DF2's also tested for a magnet, and the other methods have spin only where it found one. In a bond or a structure the slab's atoms are marked (s) and the layer's (l), and z is from the slab's highest atom under the layer alone. Atoms count as bonded within 1.22 times the sum of their covalent radii plus 0.1 Å, and hollows of different stacking aren't told apart. Wavenumbers are with the slab held still, so by the reduced mass the stretch of a bond to one of its atoms is too low, by up to about half where that atom is much the lighter. The layer is held still too, so the stretch of a heavy atom's bond to one of its light atoms can be several times too low. The layer's copies are spectators, and whatever the equation names is added to them. Every structure has that same count, which stay whole on the slab but are arranged anew, and its energy is taken against the layer alone, as its own search arranged it, which needn't be the lowest way. What is added can squeeze the spectators into the rest of a small cell, which can cost more than on a wide face at this coverage. Only a metal atom that is added, bare or in a complex, may bond to spectators, and not if one of its ligands is their like. Any other bond to one counts as another species, and so as another step. Whether such a layer would form, or last at a process's temperature, isn't tested here. Each reactant and product is at its lowest found, in a cell of its own with the whole layer.", "the_layer_alone_in_rev-vdW-DF2": {"copies_by_their_bonds": {"Si to 2 Co and 3 Si": 2, "Si to 1 Co and 2 Si": 1, "Si to 1 Co": 1, "Cl to 1 Co; Si to 2 Co and 3 Si": 1, "Si to 2 Co and 2 Si": 1, "Si to 3 Co and 2 Si": 1, "Si to 1 Co and 1 Si": 1}, "contacts_of_bonding_length_between_copies": {"Si–Si": 6}}, "search": "The learned potential PET-MAD began 32 scans, tried tops in 96 further arrangements of the spectators, and refined the lowest. DFT tried 3 of its lowest paths, and a lower one may exist. Moves between sites, of the spectators too, are taken to be faster than the step.", "known_errors": ["Against 15 barriers of small molecules on Ru, Rh, Ir and NiAl, derived from measurements (three are those of functionals that match molecular beams, one of them RPBE), the mean absolute error was 0.41 eV (46% of the mean size) in rev-vdW-DF2, 0.50 (55%) in r²SCAN+rVV10, 0.35 (39%) in optB88-vdW and 0.16 (18%) in RPBE. On average rev-vdW-DF2 put the 7 from the gas 0.56 eV (77%) too low, the 5 splittings on the surface 0.29 eV (31%) too low and the 3 recombinations 0.28 eV (22%) too high. In rev-vdW-DF2, 29 differences between them of over 0.2 eV (0.87 on average) were 58% off, and 86% had the right sign. So rev-vdW-DF2 missed our pass mark (0.2 eV and 25%, with differences under 50% off and 85% right in sign). RPBE met it. Trends between faces are barely tested. No measured case had a halogen, a precursor or a large ligand, or was on Mo or a silicide.", "In all 26 whole reactions that were checked against tabulated enthalpies (of metal halides, carbonyls and RuO₄), all four methods put the way from the gaseous precursor to the film too far uphill, by a mean 1.6 to 1.9 eV a molecule (47% to 57% of the mean size). Their spread doesn't show this error, and how it's shared among the steps is unknown.", "That check is of clean faces. Among spectators only two values were checked, water's binding among O on Ru and CO's barrier to burning among O on Rh (with 0.44 of a layer, against the measured 0.5), and the mean absolute error was 0.18 eV (20% of the mean size) in rev-vdW-DF2, 0.33 (37%) in r²SCAN+rVV10, 0.18 (21%) in optB88-vdW and 0.27 (30%) in RPBE. These are too few for a pass.", "A lower arrangement may exist. A fragment that is no step's reactant has seldom had such a start.", "Of 161 random states and tops on covered faces, a search twice as long from another seed found one lower by over 0.1 eV for 29 (18%), by 1.12 eV at most, and only a higher one for 25. It found one for 1 of the 2 that had none.", "In 14 random cases with no spin in the narrower cells, VASP's r²SCAN+rVV10 gave the saddles' heights over their two ends within 0.008 eV of this program's on average (1.0% of their mean size), and 0.04 eV at worst."], "outcome": "The top is a saddle that was converged on DFT's forces, with a negative curvature along its mode. DFT relaxations from its two sides gave the structures before and after it. Those could stop at 0.05 eV/Å, so either may be a shelf and no true minimum.", "top_above_the_reactants_eV": {"covered": {"rev-vdW-DF2": 0.21, "r²SCAN+rVV10": 0.17, "optB88-vdW": 0.24}, "clean": {"rev-vdW-DF2": 0.75, "r²SCAN+rVV10": 0.95, "optB88-vdW": 0.72, "RPBE": 0.73}}, "top_above_the_products_eV": {"covered": {"r²SCAN+rVV10": 0.66, "optB88-vdW": 0.7, "RPBE": 0.77}, "clean": {"rev-vdW-DF2": 0.55, "r²SCAN+rVV10": 0.55, "optB88-vdW": 0.55, "RPBE": 0.6}}, "reaction_energy_eV": {"covered": {"rev-vdW-DF2": -0.49, "r²SCAN+rVV10": -0.48, "optB88-vdW": -0.46, "signs": "agree"}, "clean": {"rev-vdW-DF2": 0.2, "r²SCAN+rVV10": 0.4, "optB88-vdW": 0.17, "RPBE": 0.13}}, "rise_of_the_top_from_the_clean_face_eV": {"rev-vdW-DF2": -0.26, "r²SCAN+rVV10": -0.48, "optB88-vdW": -0.28, "RPBE": 1.11, "range": "1.59 eV, 299% of their mean size (0.22 eV without RPBE)", "signs": "differ, but only by RPBE's"}, "rates": {"about": "By transition-state theory, at kT/h over the highest in free energy of the top and the two sides, with no tunnelling, diffusion or count of equivalent paths. Where two fragments meet, a constant is per site, and is to be multiplied by both coverages. The adsorbate's atoms vibrate harmonically on a rigid slab, with imaginary modes and those under 50 cm⁻¹ raised to that, which understates the entropy of what is loosely bound. They leave out the layer's own vibrations and the entropy of its arrangements.", "°C": [200, 300, 400], "forward": {"rev-vdW-DF2_zero_point_change_to_the_top_eV": -0.01, "rev-vdW-DF2_prefactor_over_the_top_at_300_°C_per_s": "3.5e+12", "log10_rate_constant_per_s": {"rev-vdW-DF2": [10.5, 10.8, 11.1], "r²SCAN+rVV10": [10.8, 11.2, 11.4], "optB88-vdW": [10.1, 10.5, 10.9], "RPBE": [5.4, 6.6, 7.5], "range": [5.4, 4.6, 3.9], "range_without_RPBE": [0.7, 0.7, 0.5]}}, "backward": {"rev-vdW-DF2_zero_point_change_to_the_top_eV": -0.02, "rev-vdW-DF2_prefactor_over_the_top_at_300_°C_per_s": "1.0e+13", "log10_rate_constant_per_s": {"rev-vdW-DF2": [5.8, 7.1, 8.0], "r²SCAN+rVV10": [6.2, 7.4, 8.3], "optB88-vdW": [5.7, 7.0, 7.9], "RPBE": [5.0, 6.4, 7.4], "range": [1.2, 1.0, 0.9], "range_without_RPBE": [0.5, 0.4, 0.4]}}}, "in_rev-vdW-DF2": {"apart": {"Co(CH3NC(CH3)NCH2)*": "Co to 3 Co and 2 Si; C to 1 Si; N to 1 Co", "Co*": "Co to 1 Co and 1 Si; Co to a spectator's Si (×4); Co to a spectator's Cl", "CH3NC(CH3)NCH2*": "C to 1 Si; N to 1 Co; N to 1 Si"}, "along_the_path": {"before": {"eV_against_the_top_on_the_structures_mesh": -0.25, "parting_Co1–N5_Å": 1.95, "bonded": "Co to 3 Co and 2 Si; C to 1 Si; N to 1 Co and 1 Si; Co to a spectator's Si; Co to a spectator's Cl"}, "top": {"eV_against_the_top_on_the_structures_mesh": 0.0, "parting_Co1–N5_Å": 2.19, "bonded": "Co to 3 Co and 2 Si; C to 1 Si; N to 1 Si; Co to a spectator's Si; Co to a spectator's Cl"}, "after": {"eV_against_the_top_on_the_structures_mesh": -0.23, "parting_Co1–N5_Å": 3.2, "bonded": "Co to 2 Co and 2 Si; C to 1 Si; N to 1 Co; N to 1 Si; Co to a spectator's Si; Co to a spectator's Cl"}}, "at_the_top": {"bonds_to_the_slab_Å": {"Co1–Si(s)": [2.19, 2.32], "Co1–Co(s)": [2.61, 2.65, 2.72], "C2–Si(s)": [1.91], "N11–Si(s)": [1.9]}, "own_bonds_Å": {"Co1–N5": 2.19, "C2–N5": 1.46, "N5–C6": 1.34, "C6–C7": 1.49, "C6–N11": 1.35, "N11–C12": 1.47}, "bader_charge_e": -1.15, "bader_charges_e": {"Co1": 0.03, "C2": -0.33, "N5": -1.11, "C6": 0.95, "C7": 0.01, "N11": -1.37, "C12": 0.29}, "work_function_eV": {"the_layer_alone": 5.48, "with_it": 4.92}, "moment_of_the_cell_μB": 1.11, "wavenumbers_cm-1": "97 111 127 156 172 181 212 223 238 241 260 298 327 383 509 516 577 664 763 801 941 991 1023 1095 1112 1136 1174 1196 1330 1346 1366 1399 1404 1420 1431 1438 1444 2941 2945 2953 3009 3013 3037 3046 3071", "to_the_nearest_spectators_Å": ["Co1–Si(l) 2.39", "Co1–Cl(l) 2.44", "H3–Cl(l) 2.41", "H14–Cl(l) 2.73"], "structure_Å": "Co1 0.00 0.00 0.97; C2 2.42 -1.50 1.67; H3 2.95 -2.37 2.09; H4 2.39 -0.70 2.42; N5 1.09 -1.89 1.22; C6 0.37 -2.64 2.07; C7 0.64 -2.59 3.54; H8 -0.19 -2.97 4.13; H9 0.87 -1.56 3.85; H10 1.53 -3.21 3.76; N11 -0.56 -3.45 1.51; C12 -1.52 -4.13 2.38; H13 -1.03 -4.92 2.98; H14 -2.03 -3.41 3.04; H15 -2.28 -4.61 1.74; Co(s) -1.59 0.48 -1.10; Si(s) 0.55 -0.52 -1.10; Si(s) 0.04 1.95 -0.29; Co(s) -1.09 -2.03 -0.27; Co(s) 2.16 1.10 -0.26; Si(s) 3.22 -1.01 0.01; Si(s) -0.03 -4.27 -0.13; Si(l) -2.14 1.03 1.17; Cl(l) -1.53 -0.25 2.85; Cl(l) 4.46 -4.03 2.96; Cl(l) -4.52 -2.33 2.88"}}, "notes": ["Co(CH3NC(CH3)NCH2)* is bound differently on the clean face (Co to 3 Co and 2 Si; C to 1 Si; N to 1 Co), so the two faces' values are of unlike states."], "doubts": ["Some of these results are doubtful; see the notes after them."], "notes_on_the_results": {"doubts": ["Co(CH3NC(CH3)NCH2)* has a moment, but r²SCAN+rVV10 would make the whole slab a magnet. So that method ran without spin, and its energy includes rev-vdW-DF2's change with spin, of -0.03 eV.", "Co* on the clean face has a moment, but r²SCAN+rVV10 would make the whole slab a magnet. So that method ran without spin, and its energy includes rev-vdW-DF2's change with spin, of -0.08 eV.", "In rev-vdW-DF2 1 of 5 starts of CH3NC(CH3)NCH2* didn't stay as they were. The lowest of those bonded to a spectator, or changed or pushed off one, 0.12 eV below the given state, which may be short-lived.", "On a rigid slab the saddle has no imaginary mode, so its lowest one is left out of the rates.", "The top has a moment, but r²SCAN+rVV10 would make the whole slab a magnet. So that method ran without spin, and its energy includes rev-vdW-DF2's change with spin, of -0.04 eV.", "The clean face's top has a moment, but r²SCAN+rVV10 would make the whole slab a magnet. So that method ran without spin, and its energy includes rev-vdW-DF2's change with spin, of -0.09 eV."]}, "run_times": ["a search for a fragment's layers with the learned potential PET-MAD (132 atoms): 4,840 s on 16 vCPUs (AMD EPYC).", "anneals by molecular dynamics, and relaxations with a learned potential, and not DFT (112 atoms): 117 s on one shared H100.", "relaxations with a learned potential, and not DFT (112 atoms): 2 s on one shared H100.", "rev-vdW-DF2 relaxation of a slab in our DFT code, 5 runs (112 atoms): 142 to 206 s each on 16 vCPUs (AMD EPYC, Intel Xeon).", "rev-vdW-DF2 single point on a slab in our DFT code, with a search for lower electronic states, 5 runs (112 to 127 atoms): 31 to 928 s each on 16 vCPUs (AMD EPYC, Intel Xeon).", "a search for a fragment's poses with the learned potential PET-MAD (111 atoms): 1,083 s on 16 vCPUs (Intel Xeon).", "a search for a step's saddles with the learned potential PET-MAD, 2 runs (111 to 127 atoms): 2,491 to 3,116 s each on 16 vCPUs (AMD EPYC, Intel Xeon).", "a search for a fragment's poses among spectators with the learned potential PET-MAD (127 atoms): 1,010 s on 16 vCPUs (AMD EPYC).", "rev-vdW-DF2 search for a saddle and its ends in our DFT code, with the learned potential PET-MAD choosing the steps (127 atoms): 2,945 s on 16 vCPUs (AMD EPYC).", "r²SCAN+rVV10 single point on a slab in our DFT code, with a search for lower electronic states, 3 runs (112 to 127 atoms): 222 to 289 s each on 16 vCPUs (AMD EPYC).", "optB88-vdW single point on a slab in our DFT code, with a search for lower electronic states, 2 runs (112 atoms): 70 to 92 s each on 16 vCPUs (AMD EPYC).", "RPBE single point on a slab in our DFT code, with a search for lower electronic states, 2 runs (112 atoms): 74 to 79 s each on 16 vCPUs (AMD EPYC).", "rev-vdW-DF2 single point on a slab in our DFT code, with a search for lower electronic states (127 atoms): 316 s on 32 vCPUs (AMD EPYC).", "optB88-vdW single point on a slab in our DFT code, with a search for lower electronic states (127 atoms): 481 s on 32 vCPUs (Intel Xeon).", "RPBE single point on a slab in our DFT code, with a search for lower electronic states (127 atoms): 1,750 s on 32 vCPUs (AMD EPYC).", "rev-vdW-DF2 force constants of an adsorbate by finite differences in our DFT code, 3 runs (127 atoms): 976 to 1,202 s each on 16 vCPUs (AMD EPYC)."]}